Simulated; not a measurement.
{"material": "amorphous SiO₂/largely crystalline HfO₂ with an oxide layer of 75% Rb and 25% Y", "family": "dipole layers between amorphous silica and largely crystalline hafnia", "design": {"dopant": "Rb", "codopant": "Y", "share": 25}, "added_cations_1e14_per_cm2": {"Rb": 5.44, "Y": 1.81}, "method": "Learned potentials made this structure. NEP89 quenched the two films, and PET-MAD relaxed them, and then, with every mass set to 25 u, melted the middle of the stack at 5000 K, held it at 3200 K for 4.5 ps, cooled it to 1400 K in 9 ps and then to 100 K, and relaxed it. r²SCAN at 500 eV (PAW, Γ point, dipole correction) then relaxed it for up to 12 steps, towards 0.12 eV/Å. Atoms tagged 0 stayed where the potentials put them, and those tagged 2 moved as one body. The undoped stacks' and crystalline oxides' values were calculated beforehand in the DFT code, with the same PAW files. A threshold shift is the vacuum step of a blank, which is the same stack with a layer of HfO₂, less this stack's.", "check_against_measurements": "This method missed its check: for six elements, differences between mean shifts were 0.32 V off, where 0.25 was allowed and predicting no change gives 0.44. That supports a large change's direction, and not its size. The other quantities are unchecked. No measured shift was compared for Rb. Measured with Y alone, in other stacks: −0.14 V for 0.1 nm of its oxide, and −0.22 V for 0.7 nm (Zheng et al., IEEE Transactions on Electron Devices, 2022).", "limits": "There is no silicon channel, gate metal or fixed charge, and the layer was put at the interface by hand. The potentials have no explicit long-range electrostatics. PET-MAD's energies favour large dipoles more than r²SCAN's do, so it probably exaggerates differences between layers. The slab's free faces can set its gap. The melt's height is fixed by an assumed volume for each oxide, which the added thickness mostly repeats.", "note": "This is one small glass. Its step scatters from glass to glass by 0.6 to 1.2 V, depending on the layer, so only the mean of many is a prediction. A state's shares are as the DFT code divides it among the atoms, and another division would give other shares.", "zero_of_the_shifts": "The blank only adds HfO₂ to HfO₂, which should shift nothing, yet its vacuum step lies 0.26 ± 0.05 V from that of the stack with no layer, for an unknown cause. So the zero of these shifts is unsure by about that much, and those from the blank were mostly more negative than the measured ones.", "threshold_shift_of_all_cells_V": {"mean": -1.668, "standard_error": 0.107, "cells": 122, "mean_from_the_stack_with_no_layer": -1.406}, "r2SCAN": {"vacuum_step_hafnia_less_silica_eV": -1.705, "slab_gap_eV": 3.894, "highest_filled_state_shares": {"Si": 0.05, "O": 0.93, "Hf": 0.0, "Rb": 0.02, "Y": 0.0}, "lowest_empty_state_shares": {"Si": 0.0, "O": 0.39, "Hf": 0.61, "Rb": 0.0, "Y": 0.0}, "threshold_shift_V": -0.078, "largest_force_left_eV_per_angstrom": 0.064, "dopants": {"Rb": {"effective_coordination_number": 6.49, "oxygen_bond_angstrom": 3.001, "share_of_its_oxygens_on_Si": 0.71, "share_of_its_oxygens_on_Hf": 0.35}, "Y": {"effective_coordination_number": 5.17, "oxygen_bond_angstrom": 2.246, "share_of_its_oxygens_on_Si": 0.4, "share_of_its_oxygens_on_Hf": 0.7}}, "Si_O_Si_bridges": 46, "oxygens_on_one_Si": 6, "O_O_bonds": 0}, "structure_from_the_learned_potentials": {"cell_angstrom": [10.5, 10.5, 30.0], "elements": "Si Si Si O O Si O Si O O O O O Si O Si O Si O O O Si O O Si O O O O O Si Si Si O Si Si O Si O O O O Si O Si O O O O O Si Si O O O Si Si O O O Si O O Si O O O O O O O O O O Hf O Hf Hf Hf O O Hf O O O O O O Hf Hf O Hf Hf O O Hf Hf O O Hf Hf Hf O O O Hf O Hf O Hf Hf O O O O O Hf O O Hf O O O O O O O O O O Hf O O O O O Hf O O Hf O O O Hf O Rb O Rb Y Rb Y O O Rb O O Rb Rb", "tags": "01111111100001010101110111110010001100111110011111000000000100001001011121112222112112211221212212122121211122121112112211112121121122212122222111111111111111", "positions_angstrom": [[6.223, 4.49, 6.851], [5.768, 4.524, 9.792], [7.995, 2.697, 10.928], [2.877, 1.318, 15.8], [9.345, 7.172, 13.411], [2.595, 5.214, 10.346], [1.241, 4.451, 9.793], [10.027, 5.462, 13.409], [8.604, 4.889, 14.213], [4.187, 0.811, 6.2], [7.568, 8.087, 6.302], [6.368, 3.982, 8.379], [7.666, 4.291, 6.103], [3.87, 8.225, 12.159], [9.73, 7.758, 7.783], [2.154, 0.515, 14.484], [4.166, 2.169, 8.395], [9.023, 3.299, 13.898], [9.373, 4.705, 8.038], [8.327, 2.702, 12.528], [4.94, 7.488, 11.211], [4.398, 0.65, 12.428], [4.89, 8.663, 6.656], [4.567, 9.541, 12.787], [9.303, 7.073, 11.78], [6.403, 5.899, 10.217], [9.751, 5.495, 11.755], [7.904, 7.493, 11.177], [3.679, 10.112, 8.494], [10.27, 10.38, 7.511], [7.264, 10.324, 9.735], [9.988, 9.17, 8.525], [6.169, 7.696, 7.111], [6.127, 0.39, 8.676], [6.409, 7.603, 10.389], [2.528, 5.728, 13.459], [9.416, 6.224, 5.754], [9.2, 7.764, 6.249], [9.319, 3.259, 10.12], [1.0, 6.072, 13.912], [2.261, 6.74, 9.862], [0.044, 7.875, 11.094], [1.474, 8.083, 10.358], [8.571, 9.499, 9.202], [10.389, 3.931, 9.05], [3.387, 7.121, 13.272], [7.884, 1.118, 10.539], [6.526, 3.406, 10.766], [4.083, 4.642, 9.885], [0.596, 0.88, 14.505], [9.216, 4.729, 6.407], [3.746, 9.859, 6.874], [6.428, 7.874, 8.735], [5.076, 3.48, 6.246], [2.205, 9.547, 6.333], [0.645, 10.102, 6.178], [0.906, 2.618, 6.508], [0.977, 9.071, 9.145], [0.717, 1.18, 5.706], [2.562, 5.043, 11.958], [3.995, 2.358, 6.774], [5.842, 6.102, 6.813], [2.51, 2.918, 6.382], [4.596, 0.791, 9.157], [4.29, 0.894, 10.762], [0.59, 2.769, 8.128], [10.373, 3.712, 5.832], [2.87, 0.938, 13.075], [10.183, 8.895, 5.483], [6.488, 9.346, 10.734], [5.491, 1.502, 13.154], [3.17, 4.738, 14.538], [9.81, 4.681, 22.695], [6.389, 1.033, 18.85], [1.09, 4.684, 18.857], [4.777, 4.011, 17.061], [1.061, 0.546, 22.988], [6.31, 8.454, 24.085], [2.806, 3.208, 24.087], [6.31, 9.928, 22.696], [2.759, 5.916, 18.704], [9.695, 2.236, 20.485], [6.31, 1.956, 22.503], [1.111, 0.82, 20.837], [4.593, 0.857, 20.866], [4.558, 1.911, 24.46], [1.06, 1.916, 24.46], [2.933, 0.586, 18.904], [6.452, 2.222, 20.466], [9.81, 3.21, 24.088], [2.811, 9.931, 22.702], [9.926, 7.162, 20.317], [6.307, 3.207, 24.087], [10.111, 6.041, 18.667], [1.06, 7.164, 24.461], [9.813, 8.459, 24.089], [4.918, 10.057, 19.251], [2.81, 1.958, 22.502], [0.866, 10.27, 17.273], [4.56, 0.544, 22.987], [4.558, 5.793, 22.981], [8.145, 10.302, 18.754], [6.313, 7.205, 22.498], [4.462, 6.002, 20.832], [8.056, 1.912, 24.459], [0.926, 9.952, 19.299], [4.443, 8.478, 20.386], [2.853, 2.092, 20.273], [8.061, 7.162, 24.454], [1.059, 5.798, 22.985], [6.191, 7.175, 20.32], [1.056, 4.358, 24.514], [8.076, 3.319, 20.084], [0.873, 3.31, 20.309], [2.806, 3.362, 18.696], [4.558, 4.353, 24.509], [2.838, 9.912, 16.926], [9.827, 1.119, 18.847], [9.816, 1.961, 22.504], [2.811, 8.457, 24.087], [2.398, 8.601, 18.509], [4.792, 3.312, 20.235], [1.098, 8.471, 20.684], [8.097, 0.774, 20.866], [8.058, 4.354, 24.51], [8.068, 6.458, 20.822], [9.812, 9.931, 22.701], [9.58, 8.91, 19.248], [2.454, 9.486, 15.012], [6.309, 4.678, 22.695], [2.748, 7.332, 20.265], [8.41, 10.5, 16.864], [4.561, 7.16, 24.454], [2.809, 7.208, 22.501], [9.82, 7.21, 22.502], [6.054, 6.013, 18.752], [8.059, 5.793, 22.983], [1.102, 5.953, 20.813], [2.807, 4.681, 22.699], [8.06, 0.543, 22.988], [4.562, 9.601, 24.512], [8.058, 9.603, 24.513], [1.062, 9.607, 24.517], [4.481, 4.768, 18.847], [8.632, 2.4, 15.149], [5.729, 4.444, 13.301], [4.762, 9.79, 17.311], [0.886, 1.725, 11.454], [2.822, 3.481, 16.272], [10.417, 7.939, 15.913], [10.118, 1.421, 16.455], [0.044, 3.762, 13.525], [6.727, 8.929, 19.373], [7.657, 10.127, 13.237], [0.694, 3.643, 17.149], [2.535, 8.786, 11.36], [7.976, 4.779, 17.229], [6.028, 1.435, 15.919]]}, "structure_after_r2SCAN": {"cell_angstrom": [10.5, 10.5, 30.0], "elements": "Si Si Si O O Si O Si O O O O O Si O Si O Si O O O Si O O Si O O O O O Si Si Si O Si Si O Si O O O O Si O Si O O O O O Si Si O O O Si Si O O O Si O O Si O O O O O O O O O O Hf O Hf Hf Hf O O Hf O O O O O O Hf Hf O Hf Hf O O Hf Hf O O Hf Hf Hf O O O Hf O Hf O Hf Hf O O O O O Hf O O Hf O O O O O O O O O O Hf O O O O O Hf O O Hf O O O Hf O Rb O Rb Y Rb Y O O Rb O O Rb Rb", "tags": "01111111100001010101110111110010001100111110011111000000000100001001011121112222112112211221212212122121211122121112112211112121121122212122222111111111111111", "positions_angstrom": [[6.223, 4.49, 6.851], [5.78, 4.527, 9.789], [8.005, 2.682, 10.916], [3.028, 1.247, 15.649], [9.386, 7.141, 13.37], [2.61, 5.23, 10.302], [1.253, 4.468, 9.762], [10.096, 5.45, 13.323], [8.716, 4.856, 14.156], [4.187, 0.811, 6.2], [7.568, 8.087, 6.302], [6.368, 3.982, 8.379], [7.666, 4.291, 6.103], [3.889, 8.241, 12.129], [9.73, 7.758, 7.783], [2.283, 0.478, 14.334], [4.166, 2.169, 8.395], [9.145, 3.277, 13.819], [9.373, 4.705, 8.038], [8.355, 2.689, 12.511], [4.928, 7.502, 11.157], [4.518, 0.644, 12.382], [4.89, 8.663, 6.656], [4.624, 9.537, 12.754], [9.317, 7.076, 11.744], [6.414, 5.897, 10.228], [9.787, 5.51, 11.675], [7.904, 7.496, 11.183], [3.679, 10.112, 8.494], [10.27, 10.38, 7.511], [7.263, 10.324, 9.726], [9.988, 9.17, 8.525], [6.169, 7.696, 7.111], [6.127, 0.39, 8.676], [6.414, 7.606, 10.378], [2.586, 5.727, 13.398], [9.416, 6.224, 5.754], [9.2, 7.764, 6.249], [9.333, 3.241, 10.114], [1.055, 6.054, 13.858], [2.265, 6.762, 9.85], [0.052, 7.91, 11.096], [1.484, 8.1, 10.357], [8.571, 9.499, 9.202], [10.389, 3.931, 9.05], [3.429, 7.125, 13.235], [7.886, 1.111, 10.53], [6.545, 3.411, 10.763], [4.095, 4.654, 9.84], [0.728, 0.832, 14.339], [9.216, 4.729, 6.407], [3.746, 9.859, 6.874], [6.428, 7.874, 8.735], [5.076, 3.48, 6.246], [2.205, 9.547, 6.333], [0.645, 10.102, 6.178], [0.906, 2.618, 6.508], [0.977, 9.071, 9.145], [0.717, 1.18, 5.706], [2.589, 5.042, 11.909], [3.995, 2.358, 6.774], [5.842, 6.102, 6.813], [2.51, 2.918, 6.382], [4.596, 0.791, 9.157], [4.34, 0.907, 10.746], [0.59, 2.769, 8.128], [10.373, 3.712, 5.832], [2.997, 0.992, 12.974], [10.183, 8.895, 5.483], [6.5, 9.344, 10.729], [5.644, 1.464, 13.093], [3.272, 4.742, 14.449], [10.131, 4.628, 22.451], [6.691, 0.948, 18.611], [1.398, 4.637, 18.654], [5.064, 3.937, 16.822], [1.382, 0.493, 22.744], [6.631, 8.402, 23.841], [3.127, 3.155, 23.844], [6.631, 9.875, 22.452], [3.072, 5.854, 18.454], [10.004, 2.175, 20.247], [6.63, 1.903, 22.259], [1.428, 0.764, 20.601], [4.915, 0.785, 20.623], [4.879, 1.858, 24.216], [1.381, 1.863, 24.216], [3.244, 0.529, 18.666], [6.76, 2.144, 20.22], [10.131, 3.157, 23.844], [3.132, 9.878, 22.458], [10.233, 7.099, 20.078], [6.628, 3.154, 23.843], [10.427, 5.998, 18.431], [1.381, 7.111, 24.217], [10.134, 8.406, 23.845], [5.213, 9.981, 18.993], [3.131, 1.906, 22.258], [1.145, 10.184, 17.081], [4.88, 0.492, 22.743], [4.878, 5.74, 22.737], [8.441, 10.22, 18.546], [6.634, 7.152, 22.254], [4.778, 5.932, 20.588], [8.377, 1.859, 24.215], [1.227, 9.877, 19.088], [4.756, 8.408, 20.14], [3.17, 2.017, 20.031], [8.382, 7.109, 24.21], [1.38, 5.745, 22.741], [6.502, 7.108, 20.071], [1.377, 4.306, 24.27], [8.382, 3.238, 19.817], [1.17, 3.25, 20.09], [3.103, 3.313, 18.487], [4.879, 4.3, 24.265], [3.102, 9.809, 16.689], [10.13, 1.028, 18.638], [10.137, 1.908, 22.26], [3.132, 8.404, 23.843], [2.707, 8.532, 18.308], [5.117, 3.238, 19.971], [1.412, 8.404, 20.469], [8.404, 0.711, 20.631], [8.379, 4.301, 24.266], [8.381, 6.388, 20.578], [10.133, 9.878, 22.457], [9.879, 8.836, 19.038], [2.603, 9.439, 14.793], [6.63, 4.625, 22.451], [3.064, 7.267, 20.023], [8.699, 10.406, 16.665], [4.882, 7.107, 24.21], [3.13, 7.155, 22.257], [10.141, 7.157, 22.258], [6.351, 5.971, 18.494], [8.38, 5.74, 22.739], [1.419, 5.886, 20.571], [3.128, 4.628, 22.455], [8.38, 0.49, 22.744], [4.883, 9.548, 24.268], [8.379, 9.55, 24.269], [1.383, 9.554, 24.274], [4.793, 4.712, 18.599], [8.846, 2.392, 15.103], [5.865, 4.518, 13.295], [5.034, 9.718, 17.054], [1.068, 1.754, 11.286], [3.071, 3.403, 16.107], [10.486, 7.996, 15.747], [10.378, 1.382, 16.304], [0.134, 3.748, 13.366], [7.022, 8.846, 19.119], [7.768, 10.023, 13.187], [0.95, 3.543, 16.994], [2.54, 8.807, 11.362], [8.304, 4.751, 17.02], [6.291, 1.423, 15.772]]}, "run_times": ["melt and quench of 2 cells with the learned potential PET-MAD, 64 runs (158 atoms): 3,027 to 5,849 s each on 4 vCPUs (AMD EPYC).", "r²SCAN relaxation, 123 runs (158 atoms): 144 to 1,060 s each on 16 vCPUs (AMD EPYC, Intel Xeon).", "HSE06 single point, 4 runs (158 atoms): 428 to 952 s each on 16 vCPUs (AMD EPYC, Intel Xeon)."]}